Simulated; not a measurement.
{"formula": "Cs2TlI3", "space_group": "Immm", "property": "refractive index and optical absorption", "method": {"name": "r²SCAN+rVV10 by independent particles, moved to HSE06's gap, without excitons, local fields, phonons or spin–orbit coupling", "program": "dft", "known_error": "In our tests on 54 crystals with direct gaps over 1.2 eV, it missed the refractive index measured below the gap by 3% on average, while Abbe numbers were about a quarter too high, and absorption near the edge was often only half the measured."}, "notes": ["If p, d or f levels of Tl and I form a band edge, spin–orbit coupling mixes them, which can shrink the spread between polarisations.", "The onsets share the error of HSE06's gap. In our tests on ten halides of Tl or Pb, HSE06 without spin–orbit coupling missed the measured gap by 0.3 eV on average, either way.", "In our tests on five halides of Tl or Pb, HSE06's gap with the coupling was 0.4 to 1.0 eV narrower than the measured one.", "Coordinates of k are in the reciprocal axes of the conventional cell.", "The remaining notes are on the crystal's structure and ground state.", "Without spin–orbit coupling, the gap in r²SCAN+rVV10 of a halide of Tl or Pb is typically about 10% too narrow.", "With spin–orbit coupling a gap in r²SCAN+rVV10 is usually too narrow, so it needn't be nearer the real one than the gap without."], "caution": "Some of these results are doubtful; see the notes after them.", "values": {"refractive_index_at_long_wavelengths": 1.89, "electronic_permittivity": 3.56, "refractive_index_at_589_nm": 1.96, "refractive_index_at_589_nm_by_polarisation": {"along a": 1.97, "along b": 1.96, "along c": 1.94}, "birefringence_at_long_wavelengths": 0.018, "birefringence_at_589_nm": 0.024, "abbe_number": 17, "onset_of_direct_absorption_at_1_per_μm_eV": 4.14, "onset_above_band_gap_eV": 0.01, "onset_of_direct_absorption_at_10_per_μm_eV": 4.16, "direct_absorption_at_589_nm_per_μm": 0, "efficiency_of_an_ideal_solar_cell_0.5_μm_thick_by_direct_absorption_percent": 0.0}, "structure": {"cell": {"a": 5.222, "b": 7.447, "c": 15.826}, "sites": [["Cs", "4i", 0, 0, 0.329], ["Tl", "2a", 0, 0, 0], ["I", "2d", 0.5, 0, 0.5], ["I", "4j", 0.5, 0, 0.1502]], "relaxed_in": "r²SCAN+rVV10", "starting_structure": "a calculated one from the Alexandria database"}, "ground_state": {"method": "r²SCAN+rVV10", "program": "dft", "energy_above_hull_meV_per_atom": 51, "magnetic_order": "none"}, "notes_on_the_results": {"notes": ["Every transition is moved up by 0.42 eV, which makes the least direct gap 4.14 eV, as in HSE06. That is also its band gap, to within 0.02 eV.", "The transition across r²SCAN+rVV10's least direct gap, at the zone-boundary point k = (0.5, 0.5, 0), is allowed: its Kane energy 2|p|²/m is 2.89 eV, as a mean over polarisations (0.04 along a, 8.6 along b and 0.00 along c).", "Some polarisation reaches 1 per μm at 4.14 eV, and at 4.70 eV all of them do, a spread of 0.56 eV. By axis, it is first reached at 4.70 eV along a, 4.14 eV along b and 4.29 eV along c.", "Up to 11 eV, the mean ε₂, smoothed by 0.1 eV, has peaks of 1.6 at 4.3 eV, 7.4 at 5.8 eV and 4.7 at 8.5 eV.", "Spin–orbit coupling, which is left out, narrows the least direct gap by 0.46 eV, and may move the onsets by as much."]}, "run_times": {"this_property": ["HSE06 single point with band energies (6 atoms, 16 k-points, bands at 5 k-points): 7 s on 16 vCPUs (AMD EPYC).", "r²SCAN+rVV10 single point with independent-particle optics (6 atoms, 72 k-points, 36-point k-mesh for the optics, 91 bands, k·p interpolation between the k-points): 35 s on 4 vCPUs (AMD EPYC).", "r²SCAN+rVV10 single point with independent-particle optics (6 atoms, 72 k-points, 1 k-point for the optics, 23 empty bands): 22 s on 4 vCPUs (AMD EPYC).", "Together these used 5.7 vCPU-minutes."]}}